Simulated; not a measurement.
{"formula": "La2Ni16Zn", "space_group": "R3m", "property": "magnetic ground state among collinear orders", "method": {"name": "r²SCAN", "program": "dft", "known_error": "On metals of V to Ni other than oxides and halides in our tests, it told rightly whether a magnet has a net moment or is an antiferromagnet in 82 of 96, made strong magnets' net moments 14% too large on average, and gave moments to 13 of 22 that have no magnetic order. Its competing phases and elements may have used any of our builds. Put on one zero, their energies agreed within 0.13 meV per atom in nine of ten, but about one magnetic run in fifty ended in another state."}, "notes": ["The moments are spins alone, and a site's is that within a sphere whose radius is about 0.4 of its atom's shortest bond.", "A label such as La1 counts that element's sites, in the structure's order.", "Moments that are too large can reverse the polarisation's sign, as they do in iron.", "In our tests r²SCAN made most magnetic metals' net moments too large, a few by over half. A weak moment can be several times too large, and even a large one may not be real."], "caution": "Some of these results are doubtful; see the notes after them.", "structure": {"cell": {"a": 8.359, "c": 12.109}, "sites": [["La", "3a", 0, 0, 0], ["La", "3a", 0, 0, 0.3121], ["Ni", "3a", 0, 0, 0.5535], ["Ni", "9b", 0.1637, 0.8363, 0.8304], ["Ni", "9b", 0.1659, 0.8341, 0.4868], ["Ni", "9b", 0.1691, 0.8309, 0.143], ["Ni", "18c", -0.0002, 0.2885, 0.6528], ["Zn", "3a", 0, 0, 0.7471]], "relaxed_in": "r²SCAN", "starting_structure": "a calculated one from the Alexandria database"}, "values": {"magnetic_order": "ferromagnetic", "kind_of_order_is_decided_in_this_method": true, "net_moment_μB_per_formula_unit": 7.12, "magnetisation_T": 0.34, "site_moments_μB": {"La1": -0.1, "La2": -0.1, "Ni1": 0.51, "Ni2": 0.49, "Ni3": 0.54, "Ni4": 0.5, "Ni5": 0.59}, "spin_polarisation_at_fermi_level_percent": -66, "list_of_orders": [{"order": "parallel spins", "energy_meV_per_magnetic_atom": 0}, {"order": "spins opposed in half of the Ni3–Ni5 pairs at 2.37 Å and none of the Ni4–Ni5 pairs at 2.47 Å (0.4 μB on Ni)", "energy_meV_per_magnetic_atom": 29}, {"order": "spins opposed in half of the Ni3–Ni5 pairs at 2.37 Å and all of the Ni4–Ni5 pairs at 2.47 Å (0.4 μB on Ni)", "energy_meV_per_magnetic_atom": 30}]}, "ground_state": {"method": "r²SCAN", "program": "dft", "energy_above_hull_meV_per_atom": 24}, "notes_on_the_results": {"notes": ["By their coarse meshes of k-points, the list's energies can be several meV off.", "The polarisation is averaged over about 0.1 eV, and is negative since it favours the minority spin.", "This is the lowest state found from 31 collinear starts. The list's distances and energies, per Ni, are from rougher runs with fewer k-points, on the structure relaxed from parallel spins. With the two compared states relaxed and with the full k-points, the best other state lies 27 meV per Ni higher. The list leaves out the state without moments, which lies at +36."]}}